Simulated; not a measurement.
{"formula": "AgCrGeS3", "space_group": "Cmcm", "property": "band gap and magnetic moments under pressure", "method": {"name": "r²SCAN, from cells of slightly less and more volume with the shape and atoms relaxed, at 0 K", "program": "dft", "known_error": "In our tests of r²SCAN on nine mostly stiff crystals without moments, the gap's dE/d ln V was on average 1.0 eV from the measured one and its dE/dP 7 meV per GPa, though a soft crystal's error per GPa can be many times that, and those tests say nothing of a magnet's slopes."}, "notes": ["The remaining notes are on the crystal's structure and ground state.", "r²SCAN can choose the wrong magnetic order, or give one to a crystal that really has none."], "caution": "Some of these results are doubtful; see the notes after them.", "values": {"gap_slope_with_pressure_meV_per_GPa": -22.2, "gap_slope_with_log_volume_eV": 1.13, "least_direct_gap_slope_with_log_volume_eV": 0.74, "log_moment_slope_with_log_volume": 0.22, "hydrostatic_bulk_modulus_GPa": 51.0}, "structure": {"cell": {"a": 3.492, "b": 14.06, "c": 9.545}, "sites": [["Ag", "4c", 0, 0.3126, 0.25], ["Cr", "4a", 0, 0, 0], ["Ge", "4c", 0, 0.6582, 0.25], ["S", "4c", 0, 0.0411, 0.25], ["S", "8f", 0, 0.3838, 0.0173]], "relaxed_in": "r²SCAN", "starting_structure": "a calculated one from the Open Quantum Materials Database"}, "ground_state": {"method": "r²SCAN", "program": "dft", "energy_above_hull_meV_per_atom": 70, "band_gap_eV": 0.89, "magnetic_order": "antiferromagnetic"}, "notes_on_the_results": {"notes": ["With 2% less and more volume (steps of 0.02 in ln V), and the shape and atoms relaxed, in the same magnetic order, the pressure changes by +1.05 and −0.99 GPa, which is a bulk modulus of 51.0 GPa. Each 1% of volume changes a by 0.25%, b by 0.76% and c by 0.00%.", "The r²SCAN gap changes by −21 meV when squeezed and by +25 meV when stretched, so dE/d ln V is 1.13 eV and dE/dP is −22.2 meV per GPa.", "The least direct gap changes by −15 meV when squeezed and by +15 meV when stretched, so its dE/d ln V is 0.74 eV and its dE/dP is −14.4 meV per GPa.", "The integral of the spin density's size, which is 0.56 μB per atom, changes by −0.44% when squeezed and by +0.45% when stretched, so d ln m/d ln V is 0.22.", "A slope of under 1 eV in the volume is within the method's error, so even its sign is unsure.", "The remaining notes are on the crystal's structure and ground state.", "In rougher runs, whose k-points may differ, another magnetic order lies only 2.2 meV per Cr above the one that is given, and has a gap in r²SCAN that is about 0.4 eV narrower.", "Without a U, the gap in r²SCAN of a compound with moments on an open d shell can be several times too narrow."]}, "run_times": {"this_property": ["r²SCAN relaxation in a fixed cell, 8 runs (12 atoms, 180 k-points, spin-polarised): from 16 s (5 steps) to 39 s (6 steps) on 16 vCPUs (AMD EPYC), summing to 3.8 min.", "r²SCAN single point with band energies, 3 runs (12 atoms, 180 k-points, spin-polarised): from 14 s to 17 s (both of those: bands at 34 k-points) on 16 vCPUs (AMD EPYC), summing to 46 s.", "Together these used 72 vCPU-minutes."]}}